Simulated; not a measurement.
{"formula": "MnTaVO6", "space_group": "P-31c", "property": "band gap", "method": {"name": "HSE06, without phonons or spin–orbit coupling, but for the values that name the coupling", "program": "dft", "known_error": "In our tests on 44 magnetic insulators of 3d metals, HSE06 missed the measured gap, mostly an edge of absorption, by 0.7 eV on average, and was usually too wide."}, "notes": ["HSE06's band edges were sought on its k-mesh, at points where the ground state's bands lie at or near their edges, and where its own levels pointed to a narrower gap. So a place that symmetry doesn't fix is usually taken from those bands, and is only rough.", "That is with the moments along c, and is only an estimate, since a magnet's band edges may be other states in the two methods.", "Coordinates of k are in the reciprocal axes of the conventional cell.", "The remaining notes are on the crystal's structure and ground state.", "r²SCAN+U can choose the wrong magnetic order, or give one to a crystal that really has none."], "caution": "The crystal's structure or ground state is in some doubt; see the notes after the results.", "structure": {"cell": {"a": 5.039, "c": 9.114}, "sites": [["Mn", "2b", 0, 0, 0], ["Ta", "2c", "1/3", "2/3", 0.25], ["V", "2d", "2/3", "1/3", 0.25], ["O", "12i", 0.0147, 0.3644, 0.6356]], "relaxed_in": "r²SCAN+U (U = 1.7 eV on Mn and 1 eV on V)", "starting_structure": "a calculated one from the Alexandria database"}, "values": {"band_gap_eV": 2.07, "gap_type": "indirect, but nearly direct", "valence_top_at": "M", "conduction_bottom_at": "L", "least_direct_gap_eV": 2.08, "least_direct_gap_at": "near k = (0.48, 0.05, 0.32)", "band_gap_with_spin_orbit_eV": 2.06, "sizes_of_the_largest_moments_within_atomic_spheres_μB": {"Mn": 4.24}}, "ground_state": {"method": "r²SCAN+U", "program": "dft", "energy_above_hull_meV_per_atom": 89, "band_gap_eV": 1.29, "band_gap_with_spin_orbit_eV": 1.28, "magnetic_order": "antiferromagnetic"}, "notes_on_the_results": {"notes": ["The gap with spin–orbit coupling is HSE06's, less the 0.01 eV that the coupling takes from the gap in r²SCAN+U on this structure.", "The remaining notes are on the crystal's structure and ground state.", "In rougher runs, whose k-points may differ, another magnetic order lies only 1.7 meV per Mn above the one that is given, and has a gap in r²SCAN+U that is about 0.3 eV narrower."]}, "run_times": {"this_property": ["HSE06 single point with band energies (18 atoms, 48 k-points, bands at 4 k-points, spin-polarised): 49 s on 16 vCPUs (AMD EPYC)."]}}